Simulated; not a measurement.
{"formula": "K2CuBr4", "space_group": "P4/mmm", "property": "band gap and magnetic moments under pressure", "method": {"name": "r²SCAN+rVV10, from cells of slightly less and more volume with the shape and atoms relaxed, at 0 K", "program": "dft", "known_error": "In our tests of r²SCAN on nine mostly stiff crystals without moments, the gap's dE/d ln V was on average 1.0 eV from the measured one and its dE/dP 7 meV per GPa, though a soft crystal's error per GPa can be many times that, and those tests say nothing of a magnet's slopes."}, "notes": ["The remaining notes are on the crystal's structure and ground state.", "A non-collinear magnetic order, of which none was calculated, may be lower.", "Without a U, the gap in r²SCAN+rVV10 of a compound with moments on an open d shell can be several times too narrow.", "r²SCAN+rVV10 can choose the wrong magnetic order, or give one to a crystal that really has none."], "caution": "Some of these results are doubtful; see the notes after them.", "values": {"gap_slope_with_pressure_meV_per_GPa": -50.9, "gap_slope_with_log_volume_eV": 0.7, "least_direct_gap_slope_with_log_volume_eV": 0.49, "log_moment_slope_with_log_volume": 0.34, "hydrostatic_bulk_modulus_GPa": 13.8}, "structure": {"cell": {"a": 7.399, "c": 4.19}, "sites": [["K", "2e", 0, 0.5, 0.5], ["Cu", "1a", 0, 0, 0], ["Br", "4j", 0.2316, 0.2316, 0]], "relaxed_in": "r²SCAN+rVV10", "starting_structure": "a calculated one, made by putting other elements into a structure from the Materials Project or the Crystallography Open Database and relaxing it with the learned potential PET-OMat"}, "ground_state": {"method": "r²SCAN+rVV10", "program": "dft", "energy_above_hull_meV_per_atom": 20, "band_gap_eV": 0.93, "magnetic_order": "antiferromagnetic"}, "notes_on_the_results": {"notes": ["With 2% less and more volume (steps of 0.02 in ln V), and the shape and atoms relaxed, in the same magnetic order, the pressure changes by +0.29 and −0.26 GPa, which is a bulk modulus of 13.8 GPa. Each 1% of volume changes a by 0.33% and c by 0.35%.", "The r²SCAN+rVV10 gap changes by −14 meV when squeezed and by +14 meV when stretched, so dE/d ln V is 0.70 eV and dE/dP is −50.9 meV per GPa.", "The least direct gap changes by −10 meV when squeezed and by +9 meV when stretched, so its dE/d ln V is 0.49 eV and its dE/dP is −35.4 meV per GPa.", "The integral of the spin density's size, which is 0.15 μB per atom, changes by −0.70% when squeezed and by +0.65% when stretched, so d ln m/d ln V is 0.34.", "A slope of under 1 eV in the volume is within the method's error, so even its sign is unsure.", "The remaining notes are on the crystal's structure and ground state.", "Learned potentials relaxed some other structures of this formula and put them higher, and DFT didn't calculate them, so one may still be lower."]}, "run_times": {"this_property": ["r²SCAN+rVV10 relaxation in a fixed cell, 5 runs (14 atoms, 96 k-points, spin-polarised): from 15 s to 34 s (both of those: 1 step) on 16 vCPUs (Intel Xeon), summing to 1.8 min.", "r²SCAN+rVV10 single point with band energies, 3 runs (14 atoms, 96 k-points, bands at 30 k-points, spin-polarised): 18 to 40 s each on 16 vCPUs (Intel Xeon), summing to 79 s.", "Together these used 50 vCPU-minutes."]}}